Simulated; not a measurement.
{"series": "Core levels of the products of the adsorption of HCl on metals with adsorbed O", "what_changes": "the metal, with its usual cover of O", "about": "These values are gathered from the members' own records, and the series may have further members that aren't given here. A pair of members is compared in the methods that have both. The methods disagree on it if two put it in opposite orders, each by more than any stated margin, and it's otherwise too close to tell if one is within that margin. Signs are counted likewise. A percentage is null where the mean size is within the margin. Agreement between methods doesn't show that they're right.", "quantities": [{"quantity": "Cl 2p3/2 binding energy from the Fermi level, in eV", "methods_and_checks": ["Plane-wave PAW DFT in VASP 6.6.1, as the difference of total energies with and without a core hole, corrected on a surface for the hole's periodic images. Each functional takes the same structure, which r²SCAN+rVV10 in our DFT code relaxed, mostly from a learned potential's proposal. Each element's binding energies are tied to one measured line, so the functionals' agreement on their size shows little, and it's their changes between members that test them. The runs have a frozen core, and on our test molecules r²SCAN's 2p shifts of Al, Si, P and S were on average 6 to 7% larger than all-electron PySCF's, by up to 0.6 eV, and some metals' were off by as large a share or more. A small shift whose initial- and final-state parts nearly cancel can be off by a larger one. A member with unlike atoms of an element gives the sort that its note names. Unless the quantity names an element, that atom can be of another element from one member to the next, as the one that binds comes first. Outside metals each face has its own zero, its vacuum level, so a change of binding energy between faces includes that of their potentials, and spectra wouldn't show it as it stands. Members can differ in their site and coverage, and their own records have the known errors."], "members": [{"member": "Mo(110), with half a layer of O in threefold hollows (2×1)", "note": "2p3/2 of Cl, bonded to 3 Mo of the surface", "r²SCAN": 198.86, "RPBE": 198.93, "PBEsol": 198.99}, {"member": "Ru(0001), with a quarter layer of O in hcp hollows (2×2)", "note": "2p3/2 of Cl, bonded to 3 Ru of the surface", "r²SCAN": 198.5, "RPBE": 198.6, "PBEsol": 198.66}, {"member": "Ir(111), with a quarter layer of O in fcc hollows (2×2)", "note": "2p3/2 of Cl, bonded to Ir of the surface", "r²SCAN": 196.82, "RPBE": 196.98, "PBEsol": 197.01}], "agreement": {"margin": 0.1, "all methods": {"on_each_member's_sign": {"agree": 3, "disagree": 0}, "on_each_pair's_order": {"agree": 3, "disagree": 0}}, "RPBE against r²SCAN": {"on_each_member's_sign": {"agree": 3, "disagree": 0}, "on_each_pair's_order": {"agree": 3, "disagree": 0}, "mean_difference": 0.11, "mean_absolute_difference_as_percent_of_the_mean_size": 0.1, "mean_absolute_difference_in_changes_between_members_as_percent_of_their_mean_size": 4.4}, "PBEsol against r²SCAN": {"on_each_member's_sign": {"agree": 3, "disagree": 0}, "on_each_pair's_order": {"agree": 3, "disagree": 0}, "mean_difference": 0.16, "mean_absolute_difference_as_percent_of_the_mean_size": 0.1, "mean_absolute_difference_in_changes_between_members_as_percent_of_their_mean_size": 2.9}}}, {"quantity": "shift from free HCl's Cl bonded to H, in eV", "methods_and_checks": ["Plane-wave PAW DFT in VASP 6.6.1, as the difference of total energies with and without a core hole, corrected on a surface for the hole's periodic images. Each functional takes the same structure, which r²SCAN+rVV10 in our DFT code relaxed, mostly from a learned potential's proposal. Each element's binding energies are tied to one measured line, so the functionals' agreement on their size shows little, and it's their changes between members that test them. The runs have a frozen core, and on our test molecules r²SCAN's 2p shifts of Al, Si, P and S were on average 6 to 7% larger than all-electron PySCF's, by up to 0.6 eV, and some metals' were off by as large a share or more. A small shift whose initial- and final-state parts nearly cancel can be off by a larger one. A member with unlike atoms of an element gives the sort that its note names. Unless the quantity names an element, that atom can be of another element from one member to the next, as the one that binds comes first. Outside metals each face has its own zero, its vacuum level, so a change of binding energy between faces includes that of their potentials, and spectra wouldn't show it as it stands. Members can differ in their site and coverage, and their own records have the known errors."], "members": [{"member": "Mo(110), with half a layer of O in threefold hollows (2×1)", "note": "2p3/2 of Cl, bonded to 3 Mo of the surface; counted from free HCl's Cl bonded to H", "r²SCAN": -3.43, "RPBE": -3.56, "PBEsol": -3.25}, {"member": "Ru(0001), with a quarter layer of O in hcp hollows (2×2)", "note": "2p3/2 of Cl, bonded to 3 Ru of the surface; counted from free HCl's Cl bonded to H", "r²SCAN": -3.68, "RPBE": -3.77, "PBEsol": -3.43}, {"member": "Ir(111), with a quarter layer of O in fcc hollows (2×2)", "note": "2p3/2 of Cl, bonded to Ir of the surface; counted from free HCl's Cl bonded to H", "r²SCAN": -4.86, "RPBE": -4.94, "PBEsol": -4.64}], "agreement": {"margin": 0.1, "all methods": {"on_each_member's_sign": {"agree": 3, "disagree": 0}, "on_each_pair's_order": {"agree": 3, "disagree": 0}}, "RPBE against r²SCAN": {"on_each_member's_sign": {"agree": 3, "disagree": 0}, "on_each_pair's_order": {"agree": 3, "disagree": 0}, "mean_difference": -0.1, "mean_absolute_difference_as_percent_of_the_mean_size": 2.5, "mean_absolute_difference_in_changes_between_members_as_percent_of_their_mean_size": 3.5}, "PBEsol against r²SCAN": {"on_each_member's_sign": {"agree": 3, "disagree": 0}, "on_each_pair's_order": {"agree": 3, "disagree": 0}, "mean_difference": 0.217, "mean_absolute_difference_as_percent_of_the_mean_size": 5.4, "mean_absolute_difference_in_changes_between_members_as_percent_of_their_mean_size": 4.9}}}, {"quantity": "shift from the substrate's own line, of a surface atom that the species has changed, in eV", "methods_and_checks": ["Plane-wave PAW DFT in VASP 6.6.1, as the difference of total energies with and without a core hole, corrected on a surface for the hole's periodic images. Each functional takes the same structure, which r²SCAN+rVV10 in our DFT code relaxed, mostly from a learned potential's proposal. Each element's binding energies are tied to one measured line, so the functionals' agreement on their size shows little, and it's their changes between members that test them. The runs have a frozen core, and on our test molecules r²SCAN's 2p shifts of Al, Si, P and S were on average 6 to 7% larger than all-electron PySCF's, by up to 0.6 eV, and some metals' were off by as large a share or more. A small shift whose initial- and final-state parts nearly cancel can be off by a larger one. A member with unlike atoms of an element gives the sort that its note names. Unless the quantity names an element, that atom can be of another element from one member to the next, as the one that binds comes first. Outside metals each face has its own zero, its vacuum level, so a change of binding energy between faces includes that of their potentials, and spectra wouldn't show it as it stands. Members can differ in their site and coverage, and their own records have the known errors."], "members": [{"member": "Mo(110), with half a layer of O in threefold hollows (2×1)", "note": "3d5/2 of surface Mo bonded to H, O and 10 Mo, and to Cl of the species", "r²SCAN": 0.38, "RPBE": 0.33, "PBEsol": 0.33}, {"member": "Ru(0001), with a quarter layer of O in hcp hollows (2×2)", "note": "3d5/2 of surface Ru bonded to 9 Ru, and to Cl of the species", "r²SCAN": -0.4, "RPBE": -0.37, "PBEsol": -0.34}, {"member": "Ir(111), with a quarter layer of O in fcc hollows (2×2)", "note": "4f7/2 of surface Ir bonded to 9 Ir, and to Cl of the species", "r²SCAN": -0.23, "RPBE": -0.22, "PBEsol": -0.2}], "agreement": {"margin": 0.1, "all methods": {"on_each_member's_sign": {"agree": 3, "disagree": 0}, "on_each_pair's_order": {"agree": 3, "disagree": 0}}, "RPBE against r²SCAN": {"on_each_member's_sign": {"agree": 3, "disagree": 0}, "on_each_pair's_order": {"agree": 3, "disagree": 0}, "mean_difference": -0.00333, "mean_absolute_difference_as_percent_of_the_mean_size": 8.9, "mean_absolute_difference_in_changes_between_members_as_percent_of_their_mean_size": 10.3}, "PBEsol against r²SCAN": {"on_each_member's_sign": {"agree": 3, "disagree": 0}, "on_each_pair's_order": {"agree": 3, "disagree": 0}, "mean_difference": 0.0133, "mean_absolute_difference_as_percent_of_the_mean_size": 13.9, "mean_absolute_difference_in_changes_between_members_as_percent_of_their_mean_size": 14.1}}}]}